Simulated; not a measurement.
{"formula": "CsCuUSe3", "space_group": "Cmcm", "property": "surface energy and band edges", "of": {"face": "(0 0 1)", "termination": "half a plane of CsCuSe, with Se at 2.04 Å beneath it as cut"}, "method": {"name": "r²SCAN+rVV10 on a slab", "program": "dft", "known_error": "Magnets with a gap are untested, and on ten faces of other crystals ionisation energies were on average 0.8 eV too low in r²SCAN and 0.4 eV off in HSE06, and up to 1.7 and 1.1 too low."}, "notes": ["The slab was started in the crystal's magnetic order, and no other was tried at the face.", "Its f electrons can settle in other orbitals than the crystal's, which isn't checked directly. In our tests that moved a metal's surface energy by about 0.1 J/m², and made an oxide's far too high.", "The band edges given are the crystal's own.", "The surface stress is rough: in our test on one face of a metal, it went from 0.8 to 1.9 N/m with the mesh and the thickness.", "The moments are sizes, for each element's outermost atoms, however deep those lie. Each is within a sphere whose radius is about 0.4 of its atom's shortest bond, so a change in that bond at the face changes the value by that alone.", "The cut leaves half of one plane on each side, and a face that ends in a whole plane can have very different values.", "The cut breaks 9.3 Cs–Se (3.64 to 3.84 Å), 3.1 Cu–Se (2.42 Å) and 3.1 U–Se (2.82 Å) bonds per nm², for the two new faces together.", "The slab's atoms weren't shaken in DFT, so any distortion that orders the orbitals at the face may have been missed. In our tests with a U on six faces whose ions have a choice of orbitals, shaking lowered two surface energies, by 12 and 23%.", "The slab is bare and stoichiometric. A learned potential (PET-OMat) chose its cut and starting positions, from which r²SCAN+rVV10 relaxed it, with its middle held. A reconstruction may have been missed.", "The remaining notes are on the crystal's structure and ground state.", "A partly filled 5f shell has several states in r²SCAN, and a calculation can end in one that is up to 0.1 eV per atom above the lowest, with another gap and another ranking of the magnetic orders.", "The ground state's moments on uranium are the spins alone, without the orbital moments that spin–orbit coupling brings. The real moments on uranium, and their order, may be quite different, or they may vanish.", "r²SCAN puts the filled 5f levels of uranium too high and the empty ones too low, so the real gap may be much wider than r²SCAN's.", "With spin–orbit coupling a gap in r²SCAN+rVV10 is usually too narrow, so it needn't be nearer the real one than the gap without.", "r²SCAN+rVV10 can choose the wrong magnetic order, or give one to a crystal that really has none."], "caution": "Some of these results are doubtful; see the notes after them.", "structure": {"cell": {"a": 4.11, "b": 15.735, "c": 10.737}, "sites": [["Cs", "4c", 0, 0.259, 0.25], ["Cu", "4c", 0, 0.5358, 0.25], ["U", "4a", 0, 0, 0], ["Se", "4c", 0, 0.9456, 0.25], ["Se", "8f", 0, 0.3808, 0.5603]], "relaxed_in": "r²SCAN+rVV10", "starting_structure": "a measured one from the Crystallography Open Database", "slab": {"atoms": 48, "thickness_A": 21.5, "surface_cell": {"a": 4.11, "b": 15.73, "gamma": 90.0}}}, "values": {"surface_energy_J_per_m2": 0.6, "ionisation_energy_eV": 4.13, "electron_affinity_eV": 3.7, "work_function_eV": 3.78, "gap_at_face_eV": 0.0, "tensile_surface_stress_averaged_over_directions_N_per_m": 0.0, "outer_atoms_move_out_from_slab_middle_A": {"Cu": -0.39, "Cs": -0.28, "Se": 0.04}, "moment_within_spheres_of_topmost_atoms_μB": {"U": {"least": 1.82, "greatest": 2.21}}, "their_moment_within_spheres_in_the_crystal_μB": {"U": 2.01}}, "ground_state": {"method": "r²SCAN+rVV10", "program": "dft", "energy_above_hull_meV_per_atom": 0, "magnetic_order": "ferromagnetic", "kind_of_order_is_decided_in_this_method": false}, "notes_on_the_results": {"notes": ["Those differ slightly, which adds to the error of any difference between the runs, and can by itself fail a check.", "The slab has no gap. That may be because its faces have states of their own, but also because its d or f electrons have filled other orbitals than in the crystal, so all its values are doubtful.", "A calculation of the band edges in HSE06 failed.", "The values leave out spin–orbit coupling, which takes the crystal's gap from 0.44 to 0.31 eV, and can move both band edges.", "Another cut of this face gives 0.6 J/m², as the mean of its two sides.", "The remaining notes are on the crystal's structure and ground state.", "The magnetic order is undecided, since the lowest states are too close to rank with confidence."]}, "run_times": {"this_property": ["The learned potential PET-OMat, first guess at the structure, which DFT may not use (12 atoms): 9 s on 4 vCPUs (AMD EPYC).", "The learned potential PET-OMat, screening and relaxations of candidate slabs, 3 runs (at most 96 atoms): from 27 s (1 face) to 5.3 min (14 faces) on 16 vCPUs, summing to 6.4 min.", "r²SCAN+rVV10 relaxation in a fixed cell, 10 runs (spin-polarised, cell with vacuum): from 47 s (36 atoms, 18 k-points, 2 steps) to 4.6 min (48 atoms, 27 k-points, 5 steps) on 16 vCPUs, summing to 20 min.", "r²SCAN+rVV10 single point, 18 runs (spin-polarised): from 15 s (12 atoms, 105 k-points) to 17 min (24 atoms, 98 k-points, cell with vacuum) on 16 vCPUs, summing to 49 min.", "r²SCAN+rVV10 single point with band energies, 3 runs (spin-polarised): from 10 s (12 atoms, 81 k-points, bands at 1 k-point) to 89 s (36 atoms, 21 k-points, bands at 21 k-points, cell with vacuum) on 16 vCPUs (AMD EPYC), summing to 2.9 min.", "r²SCAN+rVV10 single point with band energies (12 atoms, 24 k-points, bands at 1 k-point, spin-polarised): 60 s on 4 vCPUs (Intel Xeon).", "HSE06 single point with band energies, 2 runs (12 atoms, 24 k-points, bands at 2 k-points, spin-polarised): 14 to 23 min each on 16 vCPUs (AMD EPYC).", "PBEsol+U single point, 2 runs (12 atoms, 10 k-points, spin-polarised): 12 s to 3.4 min each on 4 vCPUs (AMD EPYC).", "PBEsol+U search for the lowest filling of the orbitals (12 atoms, 10 k-points, spin-polarised, light settings): 4.6 min on 4 vCPUs (AMD EPYC).", "r²SCAN+rVV10 single point (24 atoms, 8 k-points, spin-polarised, cell with vacuum): 1.8 min on 16 vCPUs (AMD EPYC).", "r²SCAN+rVV10 single point, 3 runs (spin-polarised, cell with vacuum): from 27 min (72 atoms, 4 k-points) to 3.0 h (108 atoms, 24 k-points) on 32 vCPUs (Intel Xeon), summing to 4.2 h.", "HSE06 single point, 2 runs (spin-polarised, cell with vacuum): 94 min (12 atoms, 15 k-points) and 4.5 h (24 atoms, 8 k-points) on 16 vCPUs (AMD EPYC).", "HSE06 single point, unfinished, 2 runs (24 atoms, spin-polarised, cell with vacuum): 5.0 h (8 k-points) and 5.0 h (10 k-points) on 16 vCPUs (AMD EPYC).", "r²SCAN+rVV10 relaxation in a fixed cell, 3 runs (spin-polarised, cell with vacuum): from 42 min (72 atoms, 12 k-points, 3 steps) to 2.3 h (108 atoms, 12 k-points, 5 steps) on 32 vCPUs (Intel Xeon), summing to 4.3 h.", "r²SCAN+rVV10 single point with band energies (108 atoms, 24 k-points, bands at 12 k-points, spin-polarised, cell with vacuum): 3.2 h on 32 vCPUs (Intel Xeon).", "HSE06 single point, with its SCF unconverged, 2 runs (72 atoms, 4 k-points, spin-polarised, cell with vacuum): 98 min to 1.9 h each on 32 vCPUs (Intel Xeon).", "Together these used 778 vCPU-hours.", "These runs were for 5 cuts of its faces together."]}}